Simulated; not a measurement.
{"formula": "Pd3CuZn4", "space_group": "P4/mmm", "property": "electric field gradients and quadrupole couplings", "method": {"name": "r²SCAN", "program": "dft", "known_error": "In our tests on 74 crystals, 83 quadrupole couplings of various elements lay typically 10% from the measured ones, and within 25% four times in five, though small ones can be far off."}, "caution": "Some of these results are doubtful; see the notes after them.", "structure": {"cell": {"a": 2.931, "c": 12.631}, "sites": [["Pd", "1a", 0, 0, 0], ["Pd", "2g", 0, 0, 0.2563], ["Cu", "1b", 0, 0, 0.5], ["Zn", "2h", 0.5, 0.5, 0.1289], ["Zn", "2h", 0.5, 0.5, 0.3851]], "relaxed_in": "r²SCAN", "starting_structure": "a calculated one from the Alexandria database"}, "values": {"sites": null}, "ground_state": {"method": "r²SCAN", "program": "dft", "energy_above_hull_meV_per_atom": 12, "magnetic_order": "none"}, "notes_on_the_results": {"notes": ["The gradients are for atoms at rest. Vzz is the tensor's principal value of largest size, in 10²¹ V/m², and η its asymmetry. C_Q is the size of eQVzz/h, for ⁶³Cu, which has spin 3/2 and Q = −220 mb (Stone, IAEA, INDC(NDS)-0833, 2021). A site's number counts its element's sites in the structure's order. None is given as a value, since a gradient at Cu didn't settle.", "The gradient at Cu didn't settle, since its Vzz of about +0.59 changes by 0.17 on a coarser mesh of k-points.", "Vzz at other sites: Pd1 +2.67, Pd2 +2.97, Zn1 −1.22, Zn2 −0.94.", "At another element's site that isn't called unsure, a coarser mesh of k-points may change the gradient by up to a quarter, or by 0.04 × 10²¹ V/m² where it is small."]}, "run_times": {"this_property": ["r²SCAN single point with electric field gradients (8 atoms, 3,600 k-points): 21 s on 16 vCPUs (AMD EPYC).", "r²SCAN single point with electric field gradients (8 atoms, 1,734 k-points): 30 s on 4 vCPUs (AMD EPYC).", "Together these used 7.6 vCPU-minutes."]}}